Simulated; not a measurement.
{"formula": "C10H10N4OS", "space_group": "P-1", "property": "effective masses", "method": {"name": "r²SCAN+rVV10 without spin–orbit coupling or phonons, as the bare bands' conductivity masses, averaged over each edge's carriers at 300 K", "program": "The DFT code and BoltzTraP2 26.3.1"}, "notes": ["A carrier's mass is the harmonic mean over directions.", "The distance to the next band is the least at one k-point, among the states within 0.1 eV of the edge.", "Values are capped at 50 mₑ. A heavier mass is only rough, and the interpolation's noise can make it far too light.", "Coordinates of k are in the reciprocal axes of the conventional cell.", "The remaining notes are on the crystal's structure and ground state.", "In a crystal of molecules, the gap in r²SCAN+rVV10 was typically 35 to 45% narrower than by G₀W₀ in our tests."], "caution": "Some of these results are doubtful; see the notes after them.", "structure": {"cell": {"a": 5.702, "b": 7.647, "c": 12.485, "alpha": 81.31, "beta": 76.36, "gamma": 73.68}, "sites": [["C", "2i", 0.0009, 0.3227, 0.1519], ["C", "2i", 0.0424, 0.6083, 0.7452], ["C", "2i", 0.1437, 0.332, 0.3177], ["C", "2i", 0.17, 0.7666, 0.2122], ["C", "2i", 0.206, 0.7106, 0.1006], ["C", "2i", 0.2221, 0.1989, 0.113], ["C", "2i", 0.2551, 0.801, 0.3729], ["C", "2i", 0.2711, 0.4768, 0.7028], ["C", "2i", 0.3674, 0.2098, 0.279], ["C", "2i", 0.4069, 0.141, 0.1768], ["H", "2i", 0.0239, 0.7342, 0.0797], ["H", "2i", 0.1044, 0.0208, 0.5831], ["H", "2i", 0.1121, 0.383, 0.3979], ["H", "2i", 0.1439, 0.6319, 0.8964], ["H", "2i", 0.2566, 0.1426, 0.0344], ["H", "2i", 0.3046, 0.5665, 0.0972], ["H", "2i", 0.2709, 0.0207, 0.8088], ["H", "2i", 0.3038, 0.4455, 0.6176], ["H", "2i", 0.3159, 0.7909, 0.0401], ["H", "2i", 0.5114, 0.1646, 0.3275], ["O", "2i", 0.3821, 0.9824, 0.8632], ["N", "2i", 0.022, 0.8925, 0.3621], ["N", "2i", 0.0315, 0.1259, 0.7355], ["N", "2i", 0.3502, 0.7151, 0.2753], ["N", "2i", 0.4274, 0.4026, 0.7663], ["S", "2i", 0.3905, 0.8048, 0.4777]], "relaxed_in": "r²SCAN+rVV10", "starting_structure": "a measured one from the Crystallography Open Database"}, "values": {"electron_mass_mₑ": 2.7, "electron_masses_by_direction_mₑ": {"at 12° from [1−10]": 1.2, "at 7° from [110]": 5.2, "at 4° from the normal to the ab plane": 14}, "electron_density_of_states_mass_mₑ": 4.0, "effective_density_of_conduction_states_at_300_K_per_cm3": 2e+20, "conduction_bottom_at": "near k = (−0.41, 0.17, 0.14)", "distance_to_the_next_conduction_band_eV": 0.04, "hole_mass_mₑ": 3.1, "hole_masses_by_direction_mₑ": {"at 17° from [1−10]": 1.6, "along [110]": 2.9, "normal to the ab plane": "over 50"}, "hole_density_of_states_mass_mₑ": 3.2, "effective_density_of_valence_states_at_300_K_per_cm3": 1.4e+20, "valence_top_at": "Γ", "distance_to_the_next_valence_band_eV": 0.16}, "ground_state": {"method": "r²SCAN+rVV10", "program": "dft", "energy_above_hull_meV_per_atom": 248, "magnetic_order": "none"}, "notes_on_the_results": {"notes": ["Holes, whose edge lies at Γ: 1.61 mₑ at 17° from [1−10], 2.87 along [110] and 78 normal to the ab plane, with a harmonic mean of 3.06. Their density-of-states mass, with all bands and valleys, is 3.18 mₑ. At the edge's own wavevector, the next band lies 0.27 eV lower. Among the states within 0.1 eV of the edge, that vertical distance falls to about 0.16 eV."], "on_the_method": {"known_error": "We have no test on crystals of molecules or on bands as narrow as its holes', whose masses depend strongly on the functional, and whose real carriers often hop as small polarons."}}, "run_times": {"this_property": ["r²SCAN+rVV10 single point with band energies, 6 runs (52 atoms, 24 k-points): from 8 s (bands at 1 k-point) to 33 s (bands at 320 k-points) on 16 vCPUs (AMD EPYC), summing to 2.4 min.", "BoltzTraP2, band interpolation and Boltzmann transport (52 atoms, 5 bands, 563 irreducible k-points): 6 s on 4 vCPUs (AMD EPYC).", "Together these used 38 vCPU-minutes."]}}